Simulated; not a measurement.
{"formula": "Cs2KInF6", "space_group": "Fm-3m", "property": "elastic stiffness", "method": {"name": "r²SCAN, from the stresses under strains of about 1% with the atoms relaxed, at 0 K", "program": "dft", "known_error": "In our tests of r²SCAN on semiconductors and insulators without moments, the bulk modulus was typically 6% from the measured one (167 crystals), and the shear modulus 4%, mostly too high (57)."}, "notes": ["The constants are the independent ones, in Voigt's notation.", "The first three moduli are a polycrystal's, as Hill's means of Reuss's and Voigt's bounds, and they give the sound speeds and the Debye temperature. The hydrostatic bulk modulus is a single crystal's, in the limit of zero pressure. The minimum conductivity is Cahill's estimate of what vibrations alone would carry in the same solid fully disordered, at high temperature, and isn't the crystal's.", "An elastically stable crystal can still have unstable vibrations.", "The remaining notes are on the crystal's structure and ground state.", "The gap of a halide in r²SCAN is typically 25 to 35% too narrow, by our tests."], "values": {"bulk_modulus_GPa": 37.4, "shear_modulus_GPa": 18.0, "young_modulus_GPa": 46.6, "poisson_ratio": 0.29, "elastically_stable": true, "elastic_constants_GPa": {"C11": 76.5, "C12": 17.8, "C44": 12.9}, "density_g_per_cm3": 4.47, "hydrostatic_bulk_modulus_GPa": 37.4, "bulk_modulus_bounds_GPa": [37.4, 37.4], "shear_modulus_bounds_GPa": [16.6, 19.5], "universal_anisotropy_index": 0.87, "bulk_over_shear_modulus": 2.07, "young_moduli_along_x_y_z_GPa": [69.8, 69.8, 69.8], "linear_compressibilities_along_x_y_z_per_TPa": [8.92, 8.92, 8.92], "longitudinal_sound_speed_km_per_s": 3.71, "transverse_sound_speed_km_per_s": 2.01, "mean_sound_speed_km_per_s": 2.24, "debye_temperature_K": 247, "minimum_lattice_thermal_conductivity_W_per_m_K": 0.59}, "structure": {"cell": {"a": 9.258}, "sites": [["Cs", "8c", 0.25, 0.25, 0.25], ["K", "4a", 0, 0, 0], ["In", "4b", 0.5, 0.5, 0.5], ["F", "24e", 0.2752, 0, 0]], "relaxed_in": "r²SCAN", "starting_structure": "a calculated one from the Materials Project"}, "ground_state": {"method": "r²SCAN", "program": "dft", "energy_above_hull_meV_per_atom": 0, "magnetic_order": "none"}, "run_times": {"this_property": ["r²SCAN relaxation in a fixed cell for the elastic constants (10 atoms, 5×5×5 k-mesh, 4 steps): 21 s on 4 vCPUs (Intel Xeon 6975P-C).", "r²SCAN relaxation in a fixed cell for the elastic constants (10 atoms, 5×5×5 k-mesh, 4 steps): 6 s on 16 vCPUs (AMD EPYC).", "Together these used 3.0 vCPU-minutes."]}}